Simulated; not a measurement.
{"formula": "Cs2Au3Tl", "space_group": "Pmma", "property": "electric field gradients and quadrupole couplings", "method": {"name": "r²SCAN", "program": "dft", "known_error": "These runs use's own PAW data, which differ from the ground state's."}, "notes": ["The gradients are for atoms at rest. Vzz is the tensor's principal value of largest size. A coupling is the size of eQVzz/h, for the isotope's tabulated quadrupole moment Q (Stone, IAEA, INDC(NDS)-0833, 2021). A site's number counts its element's sites in the structure's order.", "Spin–orbit coupling is left out, which can move the gradients at and beside Au and Tl. In our tests it moved some heavy elements' by next to nothing, and Bi's in Bi₂Se₃ by over half.", "We haven't compared a gradient at Tl with measurement, so the known error doesn't cover it."], "caution": "Some of these results are doubtful; see the notes after them.", "values": {"sites": {"Cs1": {"Vzz_1e21_V_per_m2": 2.27, "asymmetry": 0.17, "isotope": "133Cs", "quadrupole_coupling_size_MHz": 0.188, "highest_NQR_line_MHz": 0.04}, "Cs2": {"Vzz_1e21_V_per_m2": 3.28, "asymmetry": 0.04, "isotope": "133Cs", "quadrupole_coupling_size_MHz": 0.272, "highest_NQR_line_MHz": 0.058}, "Au1": {"Vzz_1e21_V_per_m2": -24.3, "asymmetry": 0.15, "Vzz_axis": "at 40° to its shortest bond (to Au)", "isotope": "197Au", "quadrupole_coupling_size_MHz": 321, "highest_NQR_line_MHz": 161}, "Au2": {"Vzz_1e21_V_per_m2": -28.0, "asymmetry": 0.05, "Vzz_axis": "towards a neighbouring Tl", "isotope": "197Au", "quadrupole_coupling_size_MHz": 371, "highest_NQR_line_MHz": 186}, "Tl": {"Vzz_1e21_V_per_m2": 23.4, "asymmetry": 0.03}}}, "structure": {"cell": {"a": 5.907, "b": 6.972, "c": 9.245}, "sites": [["Cs", "2e", 0.25, 0, 0.3709], ["Cs", "2f", 0.25, 0.5, 0.1338], ["Au", "2a", 0, 0, 0], ["Au", "4k", 0.25, 0.2063, 0.7888], ["Tl", "2f", 0.25, 0.5, 0.5804]], "relaxed_in": "r²SCAN", "starting_structure": "a calculated one, made by putting other elements into a structure from the Materials Project or the Crystallography Open Database and relaxing it with the learned potential PET-OMat"}, "ground_state": {"method": "r²SCAN", "program": "dft", "energy_above_hull_meV_per_atom": 0, "magnetic_order": "none"}, "notes_on_the_results": {"notes": ["By Löwdin's projections in the DFT code, Au1's d orbitals hold 9.75 electrons, and dxy + dx²−y² − (dxz + dyz)/2 − dz² is +0.05, with z along the axis of Vzz; Au2's d orbitals hold 9.74 electrons, and dxy + dx²−y² − (dxz + dyz)/2 − dz² is +0.06, with z along the axis of Vzz. These counts move charge from anions to cations, so they compare only between sites with like neighbours, and to about 0.03 electron. A positive imbalance makes Vzz more positive, but uneven p orbitals, which aren't counted, often outweigh it.", "The gradient at Au1 and Au2 is less sure than the known error says. Those of linear gold(I) were 11 to 38% too small, and those of square-planar gold(III) up to 1.9 mm/s off, most of all where the measured one is near zero.", "At Cs1, Cs2 and Tl, a coarser mesh of k-points may change the gradient by up to a quarter, or by 0.04 × 10²¹ V/m² where it is small."]}, "run_times": {"this_property": ["r²SCAN single point with electric field gradients (12 atoms, 480 k-points): 75 s on 4 vCPUs (Intel Xeon).", "r²SCAN single point with electric field gradients on a coarser k-mesh as a check (12 atoms, 240 k-points): 28 s on 4 vCPUs (Intel Xeon).", "r²SCAN single point (12 atoms, 240 k-points): 38 s on 16 vCPUs (Intel Xeon).", "Together these used 17 vCPU-minutes."]}}